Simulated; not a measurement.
{"formula": "BaBiO2(NO3)", "space_group": "Cm", "property": "orbital make-up of the electronic states", "method": {"name": "r²SCAN, with Löwdin's projections of the states", "program": "our DFT code", "known_error": "In our tests on 61 crystals, our DFT code and VASP agreed within 0.05 eV on a centre and 1 point on a share nine times in ten, but another choice of orbitals often changes a share by 10 to 60% of itself, and typically moves a centre by 0.1 eV, or by 0.3 for an early metal's d and 0.7 for a metal's p."}, "notes": ["Our DFT code projects the states on free atoms' orbitals, made orthogonal by Löwdin's method, and our own script averages over energy, so counts and shares are approximate.", "A shell's centre is the mean energy of the middle 80% of its filled states, over all its element's atoms, and its marks are the means around their 10% and 90% points. Its count includes its share of the bonds, so a formally empty shell has one too.", "What a shell has below the lowest energy that is counted, as in the 2s bands of N, O and F, is left out, so its count can be short.", "Energies are from the valence-band top, and states are counted down to −12 eV, or −17 for Ba 5p and Bi 6s. A shell may have gaps between its marks, so its centre is a mean and needn't be a level. Weight in a distant band can pull a mark far out, and the centre too.", "The shares of the highest filled and the lowest empty state are means over any states that are degenerate with them. Those within 0.3 eV can differ, since a flatter band nearby can outweigh that state.", "The rest of the states lies in shells that aren't named, such as most elements' outer s, or in no orbital, as between the atoms. Most metals' empty p shells aren't projected on, so their neighbours' counts and shares take in part of that weight.", "The empty d shell of Ba is projected on for the shares, and not for the counts.", "The d shell of Ba is wide enough to take in part of the neighbours' states, so its weight in the filled states can be too high.", "These states are calculated without spin–orbit coupling, which would split Ba 5p and Bi 6p."], "caution": "The crystal's structure or ground state is in some doubt; see the notes after the results.", "structure": {"cell": {"a": 5.741, "b": 15.435, "c": 6.007, "beta": 89.42}, "sites": [["Ba", "4b", 0, 0.1521, 0], ["Bi", "4b", 0.0066, 0.3138, 0.4985], ["N", "2a", 0.0237, 0, 0.5332], ["N", "2a", 0.5406, 0, 0.0296], ["O", "2a", -0.0719, 0, 0.7236], ["O", "2a", 0.7212, 0, 0.1454], ["O", "4b", 0.071, 0.0705, 0.4418], ["O", "4b", 0.2577, 0.2503, 0.7216], ["O", "4b", 0.2558, 0.2486, 0.2758], ["O", "4b", 0.4527, 0.0707, -0.0281]], "relaxed_in": "r²SCAN", "starting_structure": "a calculated one from the Materials Project"}, "values": {"filled_shells": {"Ba 5p": {"electrons_per_atom": 5.9, "centre_eV": -10.86, "lower_mark_eV": -11.4, "upper_mark_eV": -9.5}, "Bi 6s": {"electrons_per_atom": 1.6, "centre_eV": -8.22, "lower_mark_eV": -9.9, "upper_mark_eV": -1.7}, "Bi 6p": {"electrons_per_atom": 1.5, "centre_eV": -2.86, "lower_mark_eV": -4.6, "upper_mark_eV": -0.8}, "N 2p": {"electrons_per_atom": 1.8, "centre_eV": -9.0, "lower_mark_eV": -9.5, "upper_mark_eV": -8.5}, "O 2p": {"electrons_per_atom": 4.8, "centre_eV": -3.26, "lower_mark_eV": -9.1, "upper_mark_eV": -1.0}}, "shares_within_0.3_eV_of_the_valence_band_top_percent": {"O 2p": 70, "Bi 6s": 13, "Bi 6p": 13, "Ba 5d": 2, "the rest": 3}, "shares_within_0.3_eV_of_the_conduction_band_bottom_percent": {"O 2p": 52, "N 2p": 37, "Ba 5d": 4, "Bi 6p": 3, "the rest": 4}, "shares_of_the_highest_filled_state_percent": {"O 2p": 73, "Bi 6s": 13, "Bi 6p": 10, "the rest": 3}, "shares_of_the_lowest_empty_state_percent": {"O 2p": 47, "N 2p": 34, "Bi 6p": 12, "Ba 5d": 2, "the rest": 5}}, "ground_state": {"method": "r²SCAN", "program": "our DFT code", "energy_above_hull_meV_per_atom": 0, "magnetic_order": "none"}, "notes_on_the_results": {"notes": ["The highest energy at which Ba 5p holds most of the states is −10.30 eV, and the next band begins 0.30 eV above that.", "The remaining notes are on the crystal's structure and ground state.", "The crystal's relaxation moved far from the starting structure.", "Without spin–orbit coupling, a wide gap in r²SCAN of an oxide of Bi is typically within about 10% of the measured edge of absorption."]}, "run_times": {"this_property": ["Our DFT code, r²SCAN single point with density of states, 2 runs (16 atoms, 100 k-points, 1,089-point k-mesh for the density of states): 71 to 80 s each on 16 vCPUs (AMD EPYC).", "Of these, the runs added for the analysis of the shells (methods run: r²SCAN) used 19 vCPU-minutes.", "Of these, the runs added for the analysis of the band edges (methods run: r²SCAN) used 21 vCPU-minutes.", "A calculation may also rest on runs that weren't added for it."]}}